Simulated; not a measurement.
{"series": "Core levels of the products of the adsorption of the hydrides of Si, P, S and Cl on bare hexagonal La₂O₃(0001)", "what_changes": "the element", "about": "These values are gathered from the members' own records, and the series may have further members that aren't given here. A pair of members is compared in the methods that have both. The methods disagree on it if two put it in opposite orders, each by more than any stated margin, and it's otherwise too close to tell if one is within that margin. Signs are counted likewise. A percentage is null where the mean size is within the margin. Agreement between methods doesn't show that they're right.", "quantities": [{"quantity": "shift of the named atom's line from the free molecule's, in eV", "methods_and_checks": ["Plane-wave PAW DFT in VASP 6.6.1, as the difference of total energies with and without a core hole, corrected on a surface for the hole's periodic images. Each functional takes the same structure, which r²SCAN+rVV10 in our DFT code relaxed, mostly from a learned potential's proposal. Each element's binding energies are tied to one measured line, so the functionals' agreement on their size shows little, and it's their changes between members that test them. The runs have a frozen core, and on our test molecules r²SCAN's 2p shifts of Al, Si, P and S were on average 6 to 7% larger than all-electron PySCF's, by up to 0.6 eV, and some metals' were off by as large a share or more. A small shift whose initial- and final-state parts nearly cancel can be off by a larger one. A member with unlike atoms of an element gives the sort that its note names. Unless the quantity names an element, that atom can be of another element from one member to the next, as the one that binds comes first. Outside metals each face has its own zero, its vacuum level, so a change of binding energy between faces includes that of their potentials, and spectra wouldn't show it as it stands. Members can differ in their site and coverage, and their own records have the known errors."], "members": [{"member": "H2S", "note": "2p3/2 of S in SH, bonded to H, and to 3 La of the surface; counted from free H2S's S bonded to 2 H; its own record has a doubt; its sort is unchecked against measurements. Its energy was slow to settle, as La₂O₃'s is without a hole too.", "r²SCAN": -4.13, "HSE06": -4.09, "PBEsol": -4.07}, {"member": "HCl", "note": "2p3/2 of Cl, bonded to 2 La of the surface; counted from free HCl's Cl bonded to H; its own record has a doubt; its sort is unchecked against measurements. Its energy was slow to settle, as La₂O₃'s is without a hole too.", "r²SCAN": -4.89, "HSE06": -4.87, "PBEsol": -4.82}], "agreement": {"margin": 0.1, "all methods": {"on_each_member's_sign": {"agree": 2, "disagree": 0}, "on_each_pair's_order": {"agree": 1, "disagree": 0}}, "HSE06 against r²SCAN": {"on_each_member's_sign": {"agree": 2, "disagree": 0}, "on_each_pair's_order": {"agree": 1, "disagree": 0}, "mean_difference": 0.03, "mean_absolute_difference_as_percent_of_the_mean_size": 0.7, "mean_absolute_difference_in_changes_between_members_as_percent_of_their_mean_size": 2.6}, "PBEsol against r²SCAN": {"on_each_member's_sign": {"agree": 2, "disagree": 0}, "on_each_pair's_order": {"agree": 1, "disagree": 0}, "mean_difference": 0.065, "mean_absolute_difference_as_percent_of_the_mean_size": 1.4, "mean_absolute_difference_in_changes_between_members_as_percent_of_their_mean_size": 1.3}}}, {"quantity": "shift from the substrate's own line, of a surface atom that the species has changed, in eV", "methods_and_checks": ["Plane-wave PAW DFT in VASP 6.6.1, as the difference of total energies with and without a core hole, corrected on a surface for the hole's periodic images. Each functional takes the same structure, which r²SCAN+rVV10 in our DFT code relaxed, mostly from a learned potential's proposal. Each element's binding energies are tied to one measured line, so the functionals' agreement on their size shows little, and it's their changes between members that test them. The runs have a frozen core, and on our test molecules r²SCAN's 2p shifts of Al, Si, P and S were on average 6 to 7% larger than all-electron PySCF's, by up to 0.6 eV, and some metals' were off by as large a share or more. A small shift whose initial- and final-state parts nearly cancel can be off by a larger one. A member with unlike atoms of an element gives the sort that its note names. Unless the quantity names an element, that atom can be of another element from one member to the next, as the one that binds comes first. Outside metals each face has its own zero, its vacuum level, so a change of binding energy between faces includes that of their potentials, and spectra wouldn't show it as it stands. Members can differ in their site and coverage, and their own records have the known errors."], "members": [{"member": "H2S", "note": "1s of surface O bonded to H and 3 La; its own record has a doubt; its sort is unchecked against measurements. Its energy was slow to settle, as La₂O₃'s is without a hole too.", "r²SCAN": 2.91, "HSE06": 2.98, "PBEsol": 2.64}, {"member": "HCl", "note": "1s of surface O bonded to H and 3 La; its own record has a doubt; its sort is unchecked against measurements. Its energy was slow to settle, as La₂O₃'s is without a hole too.", "r²SCAN": 2.54, "HSE06": 2.6, "PBEsol": 2.29}], "agreement": {"margin": 0.1, "all methods": {"on_each_member's_sign": {"agree": 2, "disagree": 0}, "on_each_pair's_order": {"agree": 1, "disagree": 0}}, "HSE06 against r²SCAN": {"on_each_member's_sign": {"agree": 2, "disagree": 0}, "on_each_pair's_order": {"agree": 1, "disagree": 0}, "mean_difference": 0.065, "mean_absolute_difference_as_percent_of_the_mean_size": 2.4, "mean_absolute_difference_in_changes_between_members_as_percent_of_their_mean_size": 2.7}, "PBEsol against r²SCAN": {"on_each_member's_sign": {"agree": 2, "disagree": 0}, "on_each_pair's_order": {"agree": 1, "disagree": 0}, "mean_difference": -0.26, "mean_absolute_difference_as_percent_of_the_mean_size": 9.5, "mean_absolute_difference_in_changes_between_members_as_percent_of_their_mean_size": 5.4}}}]}